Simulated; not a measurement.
{"formula": "ScCoRuSn", "space_group": "F-43m", "property": "Mössbauer parameters", "of": {"nucleus": "119Sn"}, "method": {"name": "r²SCAN", "program": "dft", "known_error": "In our tests its isomer shifts missed 27 measured ones by 0.12 mm/s on average, and its splittings were typically a quarter off, and too large for tin(II)."}, "notes": ["The parameters are for atoms at rest. Velocities are for the γ ray of 23.87 keV. The splitting has the sign of eQVzz, for the excited level's tabulated quadrupole moment Q of −132 mb (Stone, IAEA, INDC(NDS)-0833, 2021).", "The hyperfine field rests on the calculated magnetic order, leaves out its orbital and dipolar parts, and isn't given as a value. At Sb in Pd₂MnSb it was 15% too large (Phys. Rev. C 13, OSTI 7362589).", "The isomer shift is against CaSnO₃ or SnO₂, from the density at the nucleus by a straight line that is fitted to the measured shifts of 27 sites. How well it ranks similar crystals hasn't been tested.", "Spin–orbit coupling is left out, which can move the gradients at and beside Sn. In our tests it moved some heavy elements' by next to nothing, and Bi's in Bi₂Se₃ by over half.", "The gradients are those of the magnetic state, whose order, uneven filling of the orbitals or slight distortion can give a site a gradient or an asymmetry that the structure's symmetry forbids.", "The remaining notes are on the crystal's structure and ground state.", "r²SCAN puts the magnetic metals Cr, Fe and Co too low in energy beside many of their compounds, so one that has been made can seem unstable, most of all where that element is among its competing phases.", "r²SCAN can give a metal moments that are too large, or that the real one lacks, and can choose the wrong order."], "caution": "The crystal's structure or ground state is in some doubt; see the notes after the results.", "values": {"sites": {"Sn": {"isomer_shift_mm_per_s": 1.26, "quadrupole_splitting_mm_per_s": -0.01, "Vzz_1e21_V_per_m2": 0.079, "asymmetry": 0, "Vzz_axis": "along ⟨111⟩ (along its bonds to Co and Ru)", "contact_hyperfine_field_T": null}}}, "structure": {"cell": {"a": 6.293}, "sites": [["Sc", "4a", 0, 0, 0], ["Co", "4c", 0.25, 0.25, 0.25], ["Ru", "4d", 0.75, 0.75, 0.75], ["Sn", "4b", 0.5, 0.5, 0.5]], "relaxed_in": "r²SCAN", "starting_structure": "a calculated one from the Open Quantum Materials Database"}, "ground_state": {"method": "r²SCAN", "program": "dft", "energy_above_hull_meV_per_atom": 63, "magnetic_order": "antiferromagnetic"}, "notes_on_the_results": {"notes": ["At Sn the calculation gives a contact hyperfine field of size 8.2 T.", "By Löwdin's projections, Sn's valence shell holds 1.30 s and 3.07 p electrons, of which the p orbital along the axis of Vzz holds 1.02 electrons, and the two across it 1.02 each on average. These counts move charge from anions to cations, so they compare only between sites with like neighbours, and to about 0.03 electron. In our tests an imbalance of under 0.2 electron followed the gradient poorly. In a few test crystals an s electron was worth about +3.6 mm/s of shift, and a p electron −0.4.", "The structure's symmetry would allow no gradient at Sn, but the magnetic order, or a distortion too slight to be shown, breaks that symmetry.", "The remaining notes are on the crystal's structure and ground state.", "A further run with spin–orbit coupling ended with markedly other moments than the ground state's, which may or may not be the coupling's doing."]}, "run_times": {"this_property": ["r²SCAN single point with electric field gradients, 6 runs (8 atoms, spin-polarised): from 34 s (1,372 k-points) to 2.1 min (2,916 k-points) on 16 vCPUs (AMD EPYC), summing to 6.8 min.", "r²SCAN single point, 2 runs (8 atoms, 1,728 k-points, spin-polarised): 51 to 54 s each on 16 vCPUs (AMD EPYC).", "Together these used 2.3 vCPU-hours."]}}